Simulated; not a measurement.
{"formula": "La12ScCo7", "space_group": "R-3", "property": "Bader charges", "method": {"name": "r²SCAN, with Bader's analysis of the density", "program": "our DFT code", "known_error": "In our tests on over 100 crystals, our DFT code's and VASP's mean charges of an element differed by 0.01 e in the median, and by about 0.3 e at most, in perchlorates, where our DFT code's match a calculation with all the electrons."}, "notes": ["Sites are numbered by element in the order of the structure's list, and are given only where an element's atoms differ by 0.05 e or more.", "A Bader charge is not an oxidation state: in a salt it's usually smaller, and in an alloy it also counts how the atoms share the space.", "Our own script averages the atoms' charges, and gives any maximum of the density on a bond between two like atoms of a non-metal or metalloid to those atoms.", "Electrons between the atoms, as in an electride, count as an atom's unless the density has a maximum there.", "The remaining notes are on the crystal's structure and ground state.", "r²SCAN puts the magnetic metals Cr, Fe and Co too low in energy beside many of their compounds, so one that has been made can seem unstable, most of all where that element is among its competing phases."], "structure": {"cell": {"a": 14.67, "c": 9.005}, "sites": [["La", "18f", -0.007, 0.4284, 0.3371], ["La", "18f", 0.0497, 0.1644, 0.2964], ["Sc", "3a", 0, 0, 0], ["Co", "3b", 0, 0, 0.5], ["Co", "18f", 0.0513, 0.1839, 0.9036]], "relaxed_in": "r²SCAN", "starting_structure": "a calculated one from the Alexandria database"}, "values": {"mean_charges_e": {"La": 0.72, "Sc": 1.29, "Co": -1.42}, "charges_of_unlike_sites_e": {"La1": 0.66, "La2": 0.78, "Co1": -1.69, "Co2": -1.37}, "mean_basin_volumes_Å3": {"La": 32.2, "Sc": 11.4, "Co": 23.0}}, "ground_state": {"method": "r²SCAN", "program": "our DFT code", "energy_above_hull_meV_per_atom": 122, "magnetic_order": "none"}, "run_times": {"this_property": ["Our DFT code, r²SCAN single point with Bader charges (20 atoms, 200 k-points): 62 s on 16 vCPUs (Intel Xeon)."]}}